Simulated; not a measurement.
{"formula": "Sr(AsF6)2", "space_group": "I-42d", "property": "band gap under pressure", "method": {"name": "r²SCAN, from cells of slightly less and more volume with the shape and atoms relaxed, at 0 K", "program": "dft", "known_error": "In our tests of r²SCAN on nine mostly stiff crystals without moments, the gap's dE/d ln V was on average 1.0 eV from the measured one and its dE/dP 7 meV per GPa, though a soft crystal's error per GPa can be many times that."}, "notes": ["The remaining notes are on the crystal's structure and ground state.", "The gap of a halide in r²SCAN is typically 25 to 35% too narrow, by our tests."], "caution": "Some of these results are doubtful; see the notes after them.", "structure": {"cell": {"a": 7.994, "c": 16.248}, "sites": [["Sr", "4a", 0, 0, 0], ["As", "8c", 0, 0, 0.2202], ["F", "16e", 0.0506, 0.1398, 0.8601], ["F", "16e", 0.0553, 0.1456, 0.7087], ["F", "16e", 0.0756, 0.2075, 0.2169]], "relaxed_in": "r²SCAN", "starting_structure": "a guess, made by putting other elements into another crystal's structure, and relaxing or resizing it with learned potentials"}, "values": {"gap_slope_with_pressure_meV_per_GPa": -29.5, "gap_slope_with_log_volume_eV": 0.2, "least_direct_gap_slope_with_log_volume_eV": 0.09, "hydrostatic_bulk_modulus_GPa": 6.6}, "ground_state": {"method": "r²SCAN", "program": "dft", "energy_above_hull_meV_per_atom": 0, "band_gap_eV": 6.68, "magnetic_order": "none"}, "notes_on_the_results": {"notes": ["With 2% less and more volume (steps of 0.02 in ln V), and the shape and atoms relaxed, the pressure changes by +0.14 and −0.13 GPa, which is a bulk modulus of 6.6 GPa. Each 1% of volume changes a by 0.27% and c by 0.47%.", "The r²SCAN gap changes by −5 meV when squeezed and by +3 meV when stretched, so dE/d ln V is 0.20 eV and dE/dP is −29.5 meV per GPa.", "The least direct gap changes by −3 meV when squeezed and by +1 meV when stretched, so its dE/d ln V is 0.09 eV and its dE/dP is −14.2 meV per GPa. The two sides differ, so that slope is rough.", "A slope of under 1 eV in the volume is within the method's error, so even its sign is unsure."]}, "run_times": {"this_property": ["r²SCAN relaxation in a fixed cell, 7 runs (30 atoms, 75 k-points): from 15 s (2 steps) to 38 s (5 steps) on 16 vCPUs (AMD EPYC), summing to 3.0 min.", "r²SCAN single point with band energies, 3 runs (30 atoms, 16 k-points): from 10 s to 15 s (both of those: bands at 21 k-points) on 16 vCPUs (AMD EPYC), summing to 36 s.", "Together these used 58 vCPU-minutes."]}}